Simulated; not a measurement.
{"material": "Pd(001) on B₂O₃(01−11) (trigonal boria structure)", "family": "metal films on oxides and halides", "design": {"metal": "Pd(001)", "substrate": "B2O3(01-11)"}, "interface": "Pd(001) on B₂O₃(01−11) (trigonal boria structure)", "metal_structure": "fcc", "model": "A clean film on a clean face, at 0 K. It is strained to a common cell with at least six of its atoms to a layer, and never to a smaller one or a multiple of that, even where the two lattices match, so it usually meets the face at many different sites. The work of adhesion is the work to part them, or twice the metal's surface energy if that is less. The contact angle follows from it by the Young–Dupré equation.", "method": "r²SCAN+rVV10 with PAW at 450 eV, in the DFT code. The learned potential PET-MAD searched for the face's reconstruction and the film's placing, and DFT relaxed the lowest that it found, with the ceramic's lower half held and the film's outer layers rigid. There is no dipole correction. Each material's crystal and surface energy, and an insulator's band edges, were calculated once beforehand, and aren't among this design's timed runs.", "check_against_measurements": {"summary": "The work of adhesion was compared with published wetting, mostly read at second hand (Harding 1970, Ogino 1973, Li 1992, Gladkikh 2015, and others). Nearly all is of liquid drops, whose works were divided by 0.78, the median ratio of the liquids' measured tensions to the calculated surface energies. On 46 pairs, changes were 0.73 J/m² off, against 0.84 for predicting none, but changes of substrate alone were no better than predicting none, and Fe, Co and Ni on silica came out about 1 J/m² too low. So the least change is supported only for a change of metal. A single contact angle, fitted to all pairs, does better, at 0.60. Pairs that reacted in the laboratory were left out, though some are allowed here, such as Ti on MgO. The angle was not scored, and the height and the barrier are unchecked. Three pairs that were found later, on Y₂O₃ and BaTiO₃, were missed by 0.4 to 0.6 J/m², and leave those figures nearly as they are. Only 16 of the listed crystals were compared, so the rest are unchecked, as are films of Sb, Bi and compounds.", "properties": {"work of adhesion": {"bar": "missed, with an error in a change of 0.73 J/m² where at most 0.45 was allowed, and 73% of signs right where 80% were needed", "least_change_taken_as_resolved": "0.8 J/m²"}}, "failed": {"a work of adhesion's change between two substrates": "an error in a change of 0.68 J/m², against a bar of 0.45 and 0.60 for predicting no change"}}, "known_limit": "The work to part is the strained film's, while the metal's surface energy is the unstrained one. The contact angle, the cap on the work of adhesion and any interface energy therefore mix the two, and may be biased where the strain changes the film's area by over 5%, as it does in this cell. The size of that bias wasn't calculated.", "work_of_adhesion_J_per_m2": 0.52, "work_to_part_J_per_m2": 0.52, "work_to_part_before_sides_relax_J_per_m2": 0.79, "work_to_part_by_PET_MAD_J_per_m2": 0.24, "given_back_as_sides_relax_J_per_m2": {"film": 0.02, "ceramic": 0.24}, "contact_angle_degrees": 139, "metal_surface_energy_J_per_m2": 2.1, "ceramic_surface_energy_mean_of_both_faces_J_per_m2": 0.57, "first_layer_above_highest_ceramic_atom_angstrom": 2.14, "first_layer_to_nearest_ceramic_atom": {"Pd–O": {"least_angstrom": 2.32, "mean_angstrom": 2.82, "film_atoms": 11, "film_atoms_near_the_least": 4, "near_means_within_angstrom": 0.35}, "Pd–B": {"least_angstrom": 2.2, "mean_angstrom": 3.15, "film_atoms": 11, "film_atoms_near_the_least": 1, "near_means_within_angstrom": 0.35}}, "in_the_top_angstrom_of_a_cell_of_the_bare_face": "4 O and 3 B", "area_angstrom2": 78.1, "film_principal_strains": [0.0027, -0.0646], "angle_as_laid_between_film_shortest_in_plane_bond_and_face_shortest_repeat_degrees": 17.8, "k_mesh": [3, 3, 1], "electron_barrier_with_HSE06_edges_eV": 3.68, "ceramic_HSE06_gap_on_its_mesh_eV": 8.53, "barrier_range_over_the_middle_atoms_eV": 0.33, "barrier_definition": "The bulk's HSE06 conduction edge, lined up on the electrostatic potential at the slab's middle atoms, less the slab's r²SCAN+rVV10 Fermi level. The range is the span of those atoms' line-ups. That span is between single sites of a thin, relaxed slab, and isn't the mean's error. In 173 test designs the innermost atoms alone moved the mean by at most about 0.25 eV.", "bulk_HSE06_and_r2SCAN_edges_seconds_on_16_CPUs": 144, "crystals": ["B₂O₃ is indexed in P3121, with a = 4.324 Å, c = 8.221 Å, as DFT relaxed it. It started from the Crystallography Open Database's entry 1510796, which PET-MAD relaxed first."], "structure_relaxed_by_PET_MAD": {"cell_angstrom": [[-8.648, 0.0, 0.0], [-2.162, -9.034, 0.0], [0.0, 0.0, 28.519]], "elements": ["O", "O", "B", "B", "O", "O", "O", "O", "B", "B", "O", "O", "B", "B", "O", "O", "B", "B", "O", "O", "B", "B", "O", "O", "O", "O", "B", "B", "O", "O", "O", "O", "B", "B", "O", "O", "O", "O", "B", "B", "O", "O", "B", "B", "O", "O", "B", "B", "O", "O", "B", "B", "O", "O", "O", "O", "B", "B", "O", "O", "O", "O", "B", "B", "O", "O", "O", "O", "B", "B", "O", "O", "B", "B", "O", "O", "B", "B", "O", "O", "B", "B", "O", "O", "O", "O", "B", "B", "O", "O", "Pd", "Pd", "Pd", "Pd", "Pd", "Pd", "Pd", "Pd", "Pd", "Pd", "Pd", "Pd", "Pd", "Pd", "Pd", "Pd", "Pd", "Pd", "Pd", "Pd", "Pd", "Pd", "Pd", "Pd", "Pd", "Pd", "Pd", "Pd", "Pd", "Pd", "Pd", "Pd", "Pd", "Pd", "Pd", "Pd", "Pd", "Pd", "Pd", "Pd", "Pd", "Pd", "Pd", "Pd"], "positions_angstrom": [[-4.714, -7.38, 5.5], [-9.038, -7.38, 5.5], [-4.133, -8.528, 5.929], [-8.457, -8.528, 5.929], [-6.943, -0.705, 5.776], [-2.619, -0.705, 5.776], [-6.168, -5.652, 6.043], [-1.844, -5.652, 6.043], [-5.274, -6.573, 6.46], [-9.598, -6.573, 6.46], [-3.696, -4.31, 6.381], [-8.02, -4.31, 6.381], [-6.655, -4.462, 6.436], [-2.331, -4.462, 6.436], [-3.024, -8.466, 6.755], [-7.348, -8.466, 6.755], [-4.484, -3.27, 6.763], [-8.808, -3.27, 6.763], [-5.856, -3.382, 6.752], [-1.533, -3.382, 6.752], [-7.208, -1.299, 6.985], [-2.884, -1.299, 6.985], [-3.982, -2.08, 7.182], [-8.306, -2.08, 7.182], [-4.968, -6.821, 7.79], [-9.291, -6.821, 7.79], [-3.332, -8.99, 7.98], [-7.656, -8.99, 7.98], [-6.537, -0.85, 8.108], [-2.213, -0.85, 8.108], [-6.629, -5.603, 8.932], [-2.305, -5.603, 8.932], [-5.557, -6.456, 8.971], [-9.881, -6.456, 8.971], [-2.628, -8.581, 9.068], [-6.951, -8.581, 9.068], [-3.997, -4.143, 9.532], [-8.321, -4.143, 9.532], [-7.285, -4.939, 9.93], [-2.962, -4.939, 9.93], [-5.85, -2.801, 9.938], [-1.526, -2.801, 9.938], [-4.488, -2.956, 9.995], [-8.811, -2.956, 9.995], [-4.977, -6.872, 10.154], [-9.301, -6.872, 10.154], [-6.647, -1.734, 10.258], [-2.325, -1.74, 10.267], [-8.011, -1.894, 10.336], [-3.687, -1.903, 10.356], [-2.927, -8.844, 10.385], [-7.248, -8.838, 10.387], [-6.14, -0.576, 10.791], [-1.819, -0.58, 10.792], [-6.936, -5.14, 11.238], [-2.656, -5.179, 11.26], [-5.52, -7.321, 11.324], [-9.853, -7.33, 11.32], [-6.58, -8.183, 11.388], [-2.259, -8.194, 11.388], [-4.393, -3.935, 12.313], [-8.665, -3.844, 12.26], [-3.335, -4.824, 12.388], [-7.607, -4.727, 12.327], [-4.906, -6.941, 12.498], [-9.236, -6.979, 12.507], [-6.1, -2.67, 13.298], [-1.786, -2.661, 13.282], [-4.977, -3.434, 13.448], [-9.343, -3.454, 13.391], [-7.976, -1.356, 13.665], [-3.652, -1.322, 13.617], [-6.598, -1.468, 13.667], [-2.283, -1.453, 13.647], [-7.245, -5.278, 13.538], [-2.942, -5.31, 13.615], [-4.452, -0.242, 13.906], [-0.129, -0.278, 13.951], [-5.82, -0.391, 13.976], [-1.492, -0.399, 13.996], [-5.258, -7.132, 13.803], [-9.515, -7.242, 13.815], [-6.142, -8.059, 14.252], [-10.445, -8.096, 14.31], [-4.587, -3.913, 14.681], [-9.048, -4.123, 14.571], [-3.917, -5.184, 14.624], [-8.316, -5.285, 14.386], [-4.767, -6.303, 14.791], [-8.853, -6.485, 14.777], [-13.507, -8.667, 16.989], [-10.962, -7.824, 16.961], [-8.37, -7.026, 16.992], [-14.444, -6.167, 16.938], [-15.032, -11.919, 16.895], [-12.485, -11.082, 16.994], [-9.95, -10.283, 17.017], [-16.06, -9.492, 16.991], [-11.867, -5.337, 16.831], [-11.526, -13.533, 16.99], [-17.604, -12.723, 16.992], [-15.236, -7.821, 19.007], [-12.676, -6.981, 18.996], [-10.132, -6.166, 19.007], [-7.557, -5.362, 19.008], [-16.818, -11.113, 19.03], [-14.279, -10.311, 19.001], [-11.72, -9.453, 19.03], [-9.153, -8.633, 19.032], [-15.819, -13.568, 18.995], [-13.291, -12.76, 19.002], [-10.729, -11.933, 19.039], [-13.473, -8.644, 21.073], [-10.918, -7.823, 21.073], [-8.363, -7.002, 21.073], [-14.455, -6.18, 21.073], [-15.045, -11.929, 21.073], [-12.49, -11.108, 21.073], [-9.935, -10.287, 21.073], [-16.028, -9.466, 21.073], [-11.9, -5.359, 21.073], [-11.507, -13.572, 21.073], [-17.6, -12.751, 21.073], [-15.242, -7.823, 23.019], [-12.687, -7.002, 23.019], [-10.132, -6.18, 23.019], [-7.577, -5.359, 23.019], [-16.814, -11.108, 23.019], [-14.259, -10.287, 23.019], [-11.704, -9.466, 23.019], [-9.149, -8.644, 23.019], [-15.831, -13.572, 23.019], [-13.276, -12.751, 23.019], [-10.721, -11.929, 23.019]]}, "structure_relaxed_by_DFT": {"cell_angstrom": [[-8.648, 0.0, 0.0], [-2.162, -9.034, 0.0], [0.0, 0.0, 28.519]], "elements": ["O", "O", "B", "B", "O", "O", "O", "O", "B", "B", "O", "O", "B", "B", "O", "O", "B", "B", "O", "O", "B", "B", "O", "O", "O", "O", "B", "B", "O", "O", "O", "O", "B", "B", "O", "O", "O", "O", "B", "B", "O", "O", "B", "B", "O", "O", "B", "B", "O", "O", "B", "B", "O", "O", "O", "O", "B", "B", "O", "O", "O", "O", "B", "B", "O", "O", "O", "O", "B", "B", "O", "O", "B", "B", "O", "O", "B", "B", "O", "O", "B", "B", "O", "O", "O", "O", "B", "B", "O", "O", "Pd", "Pd", "Pd", "Pd", "Pd", "Pd", "Pd", "Pd", "Pd", "Pd", "Pd", "Pd", "Pd", "Pd", "Pd", "Pd", "Pd", "Pd", "Pd", "Pd", "Pd", "Pd", "Pd", "Pd", "Pd", "Pd", "Pd", "Pd", "Pd", "Pd", "Pd", "Pd", "Pd", "Pd", "Pd", "Pd", "Pd", "Pd", "Pd", "Pd", "Pd", "Pd", "Pd", "Pd"], "positions_angstrom": [[-4.714, -7.38, 5.5], [-9.038, -7.38, 5.5], [-4.133, -8.528, 5.929], [-8.457, -8.528, 5.929], [-6.943, -0.705, 5.776], [-2.619, -0.705, 5.776], [-6.168, -5.652, 6.043], [-1.844, -5.652, 6.043], [-5.274, -6.573, 6.46], [-9.598, -6.573, 6.46], [-3.696, -4.31, 6.381], [-8.02, -4.31, 6.381], [-6.655, -4.462, 6.436], [-2.331, -4.462, 6.436], [-3.024, -8.466, 6.755], [-7.348, -8.466, 6.755], [-4.484, -3.27, 6.763], [-8.808, -3.27, 6.763], [-5.856, -3.382, 6.752], [-1.533, -3.382, 6.752], [-7.208, -1.299, 6.985], [-2.884, -1.299, 6.985], [-3.982, -2.08, 7.182], [-8.306, -2.08, 7.182], [-4.968, -6.821, 7.79], [-9.291, -6.821, 7.79], [-3.332, -8.99, 7.98], [-7.656, -8.99, 7.98], [-6.537, -0.85, 8.108], [-2.213, -0.85, 8.108], [-6.629, -5.603, 8.932], [-2.305, -5.603, 8.932], [-5.557, -6.456, 8.971], [-9.881, -6.456, 8.971], [-2.628, -8.581, 9.068], [-6.951, -8.581, 9.068], [-3.997, -4.143, 9.532], [-8.321, -4.143, 9.532], [-7.285, -4.939, 9.93], [-2.962, -4.939, 9.93], [-5.85, -2.801, 9.938], [-1.526, -2.801, 9.938], [-4.488, -2.956, 9.995], [-8.811, -2.956, 9.995], [-4.977, -6.872, 10.154], [-9.301, -6.872, 10.154], [-6.647, -1.735, 10.267], [-2.325, -1.741, 10.279], [-8.012, -1.886, 10.319], [-3.689, -1.896, 10.343], [-2.93, -8.836, 10.391], [-7.253, -8.829, 10.393], [-6.141, -0.574, 10.789], [-1.82, -0.576, 10.79], [-6.935, -5.146, 11.233], [-2.661, -5.192, 11.253], [-5.531, -7.296, 11.329], [-9.866, -7.302, 11.327], [-6.591, -8.164, 11.387], [-2.266, -8.178, 11.387], [-4.391, -3.923, 12.282], [-8.662, -3.823, 12.21], [-3.342, -4.821, 12.39], [-7.609, -4.708, 12.321], [-4.922, -6.897, 12.487], [-9.256, -6.931, 12.5], [-6.105, -2.64, 13.232], [-1.8, -2.62, 13.179], [-4.98, -3.4, 13.413], [-9.366, -3.42, 13.328], [-7.988, -1.326, 13.602], [-3.666, -1.278, 13.53], [-6.61, -1.44, 13.601], [-2.299, -1.42, 13.574], [-7.263, -5.238, 13.538], [-2.949, -5.29, 13.61], [-4.467, -0.204, 13.848], [-0.141, -0.252, 13.912], [-5.835, -0.358, 13.9], [-1.505, -0.375, 13.942], [-5.291, -7.078, 13.795], [-9.541, -7.198, 13.812], [-6.164, -8.027, 14.217], [-10.461, -8.073, 14.28], [-4.589, -3.849, 14.644], [-9.097, -4.077, 14.51], [-3.903, -5.134, 14.667], [-8.34, -5.23, 14.385], [-4.824, -6.233, 14.76], [-8.888, -6.437, 14.763], [-13.498, -8.67, 16.927], [-10.952, -7.82, 16.916], [-8.352, -7.016, 16.94], [-14.428, -6.167, 16.875], [-15.024, -11.922, 16.823], [-12.478, -11.076, 16.928], [-9.944, -10.282, 16.942], [-16.052, -9.485, 16.939], [-11.852, -5.332, 16.747], [-11.524, -13.53, 16.944], [-17.607, -12.734, 16.93], [-15.234, -7.813, 18.938], [-12.678, -6.981, 18.925], [-10.133, -6.163, 18.944], [-7.555, -5.355, 18.943], [-16.81, -11.114, 18.955], [-14.274, -10.306, 18.932], [-11.716, -9.451, 18.959], [-9.15, -8.634, 18.961], [-15.812, -13.565, 18.925], [-13.288, -12.748, 18.936], [-10.724, -11.923, 18.97], [-13.469, -8.64, 20.98], [-10.914, -7.819, 20.98], [-8.359, -6.997, 20.98], [-14.452, -6.176, 20.98], [-15.042, -11.925, 20.98], [-12.487, -11.104, 20.98], [-9.932, -10.282, 20.98], [-16.024, -9.461, 20.98], [-11.897, -5.355, 20.98], [-11.504, -13.568, 20.98], [-17.596, -12.746, 20.98], [-15.238, -7.819, 22.926], [-12.683, -6.997, 22.926], [-10.128, -6.176, 22.926], [-7.573, -5.355, 22.926], [-16.81, -11.104, 22.926], [-14.255, -10.282, 22.926], [-11.7, -9.461, 22.926], [-9.145, -8.64, 22.926], [-15.828, -13.568, 22.926], [-13.273, -12.746, 22.926], [-10.718, -11.925, 22.926]]}, "run_times": ["search of a film's placings with PET-MAD (134 atoms): 135 s on 16 vCPUs (Intel Xeon).", "r²SCAN+rVV10 relaxation of a slab, 5 runs (44 to 134 atoms): 46 to 267 s each on 16 vCPUs (AMD EPYC, Intel Xeon).", "r²SCAN+rVV10 levels of a slab (134 atoms): 95 s on 16 vCPUs (Intel Xeon)."]}